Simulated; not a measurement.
{"molecule": "SeH", "what": "The cross section and rate for the ionisation of selenium monohydride by electrons, with its polarisability, in the gas", "formula": "HSe", "about": "Each species is calculated as one molecule in vacuum, in its lowest form found. Molecules are chosen to fill series, and some have never been made.", "series": ["The ions of MH, in the gas", "The ions of SeX, in the gas"], "method": {"structure": "The lowest form found of the neutral, a doublet, from starts that the learned potential OrbMol-v2 proposed. It was relaxed in ωB97X-D3(BJ), in PySCF.", "cross_section": "The binary-encounter-Bethe (BEB) model of Kim and Rudd (Phys. Rev. A 50, 3954), a formula with no fitted constant, on the binding and kinetic energies of Hartree–Fock orbitals from PySCF 2.15.1. Those are in def2-TZVP. The level with the largest share (95%) of the orbital that ωB97X-D3(BJ)'s ion lacks is moved to ωB97M-V's vertical ionisation energy, as is any that lies above that, and the others keep Hartree–Fock's energies, which are often too deep. The rates depend strongly on those levels, so they're rougher than the peak. It's the total over all the ions that a collision gives, but leaves out excitation followed by autoionisation. Orbitals of like energies are listed together. Atoms beyond Ne have that basis uncontracted, and SBKJC core potentials, after Huo and Kim (Chem. Phys. Lett. 319, 576). Ionisation from those cores is left out.", "on_G₀W₀'s_levels": "The same sum, on ωB97X-D3(BJ)'s orbitals in that basis, with their binding energies from PySCF's G₀W₀ (density-fitted, by analytic continuation), and with no level moved. Each estimates a band of the photoelectron spectrum, without spin–orbit coupling, though beyond about 20 eV a real band often breaks up into satellites. Levels that DFT puts deeper than 40 eV only keep DFT's energies, and are marked so. A level's make-up is Löwdin's, in the free atoms' orbitals. Each spin has levels of its own, which only roughly stand for the ion's multiplets.", "dipole_and_polarisability": "ωB97M-V without its VV10 term, in PySCF, with all electrons in x2c-TZVPPall and diffuse functions. The polarisability is the electronic part alone, from the dipole in small static fields."}, "checks_against_measurements": ["On 13 measured peak cross sections of main-group molecules (etchants, CO2 and halides of Si, Ga, Ge and Sn), BEB on Hartree–Fock's levels is off by a mean of 1.54 Å² (20.6%), and it misses the limits that were set beforehand (20% in values, 50% in their differences, and 85% of those with the right sign). Its mean signed error is -9.8%, and its largest is 3.71 Å². Its differences between related molecules are 38% off, and 10 of the 11 that are clearly not zero have the right sign. On those 13, BEB on G₀W₀'s levels is off by 22.7%, and misses the limits too. On 7 more (alcohols, oxides of nitrogen and C2H2), which are too few to judge, the two are off by 12.5% and 20.6%, or 16.1% and 19.5% with a rough value for SiMe4.", "The rates, and the cross sections away from the peak, aren't checked.", "On 240 measured photoelectron bands up to 20 eV, of 50 small closed-shell molecules with no metal (matched in order), G₀W₀ is off by a mean of 0.24 eV (1.6%) and at most 1.0 eV, which passes the limit of 3% that was set beforehand. On 58 measured first bands of closed shells, many with heavy atoms, G₀W₀ is off by a mean of 0.15 eV (1.3%) and at most 0.5 eV, which passes the limit of 3% that was set beforehand. Radicals' aren't checked.", "On 16 measured polarisabilities (of hydrides, halides, three metallocenes and OsO4), ωB97M-V is off by a mean of 0.31 Å³ (3.6%), which passes the limit of 6% that was set beforehand, as do its trends. It had no case like this one, so this counts as unchecked."], "vertical_ionisation_energy_eV": {"ωB97M-V": 9.78, "PBE0-D3(BJ)": 9.79, "r²SCAN-D4": 9.83, "B2GP-PLYP-D3(BJ)": 9.73, "CCSD(T)": 9.76}, "Hartree–Fock_orbitals_[binding_eV,kinetic_eV,electrons]": [[9.5, 14.6, 1, "moved to the ionisation energy"], [10.0, 14.9, 1], [11.8, 15.7, 1], [13.7, 15.9, 1], [14.1, 16.1, 1], [23.5, 11.8, 1], [25.9, 11.6, 1]], "BEB_cross_section_Å²": {"10 eV": 0.0219, "12 eV": 0.436, "15 eV": 1.25, "20 eV": 2.5, "30 eV": 3.87, "50 eV": 4.68, "70 eV": 4.64, "100 eV": 4.26, "200 eV": 3.11, "500 eV": 1.7, "1000 eV": 1.0}, "its_peak": {"eV": 56, "Å²": 4.71}, "BEB_rate_coefficient_for_Maxwellian_electrons_m³_per_s": {"kT = 2 eV": {"value": 2.1e-16, "with_the_methods'_highest_and_lowest_ionisation_energies": [2.1e-16, 2.2e-16]}, "kT = 3 eV": {"value": 1.6e-15, "with_the_methods'_highest_and_lowest_ionisation_energies": [1.6e-15, 1.6e-15]}, "kT = 5 eV": {"value": 9.1e-15, "with_the_methods'_highest_and_lowest_ionisation_energies": [9.1e-15, 9.2e-15]}, "kT = 10 eV": {"value": 4.1e-14, "with_the_methods'_highest_and_lowest_ionisation_energies": [4.1e-14, 4.1e-14]}}, "on_G₀W₀'s_levels": {"G₀W₀_levels_[binding_eV,kinetic_eV,electrons,make-up]": [[9.6, 14.8, 1, "100% Se 4p"], [10.0, 15.1, 1, "100% Se 4p"], [11.3, 15.7, 1, "100% Se 4p"], [13.6, 16.2, 1, "57% Se 4p, 29% H 1s"], [14.0, 16.3, 1, "58% Se 4p, 30% H 1s"], [21.9, 11.9, 1, "80% Se 4s"], [23.2, 11.8, 1, "83% Se 4s"]], "BEB_cross_section_Å²": {"10 eV": 0.0471, "12 eV": 0.511, "15 eV": 1.37, "20 eV": 2.64, "30 eV": 4.09, "50 eV": 4.91, "70 eV": 4.85, "100 eV": 4.44, "200 eV": 3.23, "500 eV": 1.77, "1000 eV": 1.04}, "its_peak": {"eV": 56, "Å²": 4.94}, "BEB_rate_coefficient_for_Maxwellian_electrons_m³_per_s": {"kT = 2 eV": 2.4e-16, "kT = 3 eV": 1.7e-15, "kT = 5 eV": 9.8e-15, "kT = 10 eV": 4.3e-14}, "agreement": "Its first level, at 9.56 eV, is 1% below ωB97M-V's vertical ionisation energy without its spin–orbit shift. Its peak is 5% above that on Hartree–Fock's levels, and its rate at kT = 3 eV is 10% above theirs."}, "in_ωB97M-V": {"dipole_moment_D": 0.47, "mean_polarisability_Å³": 4.32}, "atoms_in_ωB97X-D3(BJ)_Å": "Se 0.000 0.000 0.000; H -0.220 0.365 1.403", "run_times": ["ωB97X-D3(BJ) relaxations of a neutral species, with its vibrations, and its single points in four functionals and with spin–orbit coupling, and its ions at that structure, its Hartree–Fock orbitals and its dipole in small fields, in PySCF (2 atoms): 35 s on 4 vCPUs (AMD EPYC).", "ωB97X-D3(BJ) single points of a neutral and its cation, with the neutral's Hartree–Fock orbitals and G0W0 levels, in PySCF (2 atoms): 11 s on 4 vCPUs (AMD EPYC)."]}